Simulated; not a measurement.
{"formula": "C9H10ClNO", "space_group": "P-1", "property": "electric field gradients and quadrupole couplings", "method": {"name": "r²SCAN+rVV10", "program": "dft", "known_error": "In our tests on 74 crystals, 83 quadrupole couplings of various elements lay typically 10% from the measured ones, and within 25% four times in five, though small ones can be far off."}, "notes": ["The gradients are for atoms at rest. Vzz is the tensor's principal value of largest size. A coupling is the size of eQVzz/h, for the isotope's tabulated quadrupole moment Q (Stone, IAEA, INDC(NDS)-0833, 2021). A site's number counts its element's sites in the structure's order.", "Our tests had no ²H, and no ¹⁴N in a molecule. Where water or a CH₃, NH₃ or NH₄ group turns, a measured coupling is an average, and can be far smaller.", "The remaining notes are on the crystal's structure and ground state.", "In a crystal of molecules, the gap in r²SCAN+rVV10 was typically 35 to 45% narrower than by G₀W₀ in our tests."], "caution": "Some of these results are doubtful; see the notes after them.", "structure": {"cell": {"a": 6.218, "b": 6.887, "c": 10.181, "alpha": 98.28, "beta": 95.95, "gamma": 104.86}, "sites": [["C", "2i", 0.0303, 0.2663, 0.1219], ["C", "2i", 0.0326, 0.758, 0.0206], ["C", "2i", 0.0808, 0.7767, 0.6611], ["C", "2i", 0.0927, 0.2823, 0.7609], ["C", "2i", 0.1426, 0.3095, 0.4011], ["C", "2i", 0.1369, 0.796, 0.7972], ["C", "2i", 0.2636, 0.3521, 0.1829], ["C", "2i", 0.2715, 0.8466, 0.0839], ["C", "2i", 0.3083, 0.3729, 0.3253], ["H", "2i", 0.009, 0.1256, 0.7121], ["H", "2i", -0.0063, 0.3815, 0.7288], ["H", "2i", 0.1825, 0.3228, 0.5087], ["H", "2i", 0.2594, 0.3301, 0.7325], ["H", "2i", 0.2848, 0.3634, 0.9611], ["H", "2i", 0.2934, 0.8505, 0.1916], ["H", "2i", 0.3111, 0.8588, 0.8419], ["H", "2i", 0.3314, 1.0026, 0.0653], ["H", "2i", 0.3757, 0.7573, 0.0385], ["H", "2i", 0.4817, 0.436, 0.3724], ["O", "2i", 0.4232, 0.4054, 0.1145], ["N", "2i", 0.1246, 0.2998, 0.9056], ["Cl", "2i", 0.2849, 0.8693, 0.5632]], "relaxed_in": "r²SCAN+rVV10", "starting_structure": "a measured one from the Crystallography Open Database"}, "values": {"sites": {"C1": {"Vzz_1e21_V_per_m2": -0.82, "asymmetry": 0.91}, "C2": {"Vzz_1e21_V_per_m2": 4.08, "asymmetry": 0.44}, "C3": {"Vzz_1e21_V_per_m2": 3.54, "asymmetry": 0.69}, "C4": {"Vzz_1e21_V_per_m2": 3.44, "asymmetry": 0.1}, "C5": {"Vzz_1e21_V_per_m2": 3.0, "asymmetry": 0.31}, "C6": {"Vzz_1e21_V_per_m2": 2.63, "asymmetry": 0.09}, "C7": {"Vzz_1e21_V_per_m2": 3.17, "asymmetry": 0.57}, "C8": {"Vzz_1e21_V_per_m2": 1.08, "asymmetry": 0.51}, "C9": {"Vzz_1e21_V_per_m2": 2.14, "asymmetry": 0.26}, "H1": {"Vzz_1e21_V_per_m2": 2.74, "asymmetry": 0.07, "isotope": "2H", "quadrupole_coupling_size_MHz": 0.19, "highest_NQR_line_MHz": 0.145}, "H2": {"Vzz_1e21_V_per_m2": 2.72, "asymmetry": 0.07, "isotope": "2H", "quadrupole_coupling_size_MHz": 0.188, "highest_NQR_line_MHz": 0.144}, "H3": {"Vzz_1e21_V_per_m2": 2.92, "asymmetry": 0.07, "isotope": "2H", "quadrupole_coupling_size_MHz": 0.202, "highest_NQR_line_MHz": 0.154}, "H4": {"Vzz_1e21_V_per_m2": 2.78, "asymmetry": 0.09, "isotope": "2H", "quadrupole_coupling_size_MHz": 0.192, "highest_NQR_line_MHz": 0.148}, "H5": {"Vzz_1e21_V_per_m2": 2.31, "asymmetry": 0.16, "isotope": "2H", "quadrupole_coupling_size_MHz": 0.16, "highest_NQR_line_MHz": 0.126}, "H6": {"Vzz_1e21_V_per_m2": 2.82, "asymmetry": 0.05, "isotope": "2H", "quadrupole_coupling_size_MHz": 0.195, "highest_NQR_line_MHz": 0.149}, "H7": {"Vzz_1e21_V_per_m2": 2.92, "asymmetry": 0.09, "isotope": "2H", "quadrupole_coupling_size_MHz": 0.201, "highest_NQR_line_MHz": 0.155}, "H8": {"Vzz_1e21_V_per_m2": 2.73, "asymmetry": 0.04, "isotope": "2H", "quadrupole_coupling_size_MHz": 0.189, "highest_NQR_line_MHz": 0.143}, "H9": {"Vzz_1e21_V_per_m2": 2.64, "asymmetry": 0.04, "isotope": "2H", "quadrupole_coupling_size_MHz": 0.183, "highest_NQR_line_MHz": 0.139}, "H10": {"Vzz_1e21_V_per_m2": 2.93, "asymmetry": 0.07, "isotope": "2H", "quadrupole_coupling_size_MHz": 0.203, "highest_NQR_line_MHz": 0.156}, "O": {"Vzz_1e21_V_per_m2": -13.7, "asymmetry": 0.66, "isotope": "17O", "quadrupole_coupling_size_MHz": 8.48, "highest_NQR_line_MHz": 2.38}, "N": {"Vzz_1e21_V_per_m2": 3.81, "asymmetry": 0.43, "isotope": "14N", "quadrupole_coupling_size_MHz": 1.88, "highest_NQR_line_MHz": 1.62}, "Cl": {"Vzz_1e21_V_per_m2": 35.0, "asymmetry": 0.07, "Vzz_axis": "towards a neighbouring C", "isotope": "35Cl", "quadrupole_coupling_size_MHz": 69.2, "highest_NQR_line_MHz": 34.6}}}, "ground_state": {"method": "r²SCAN+rVV10", "program": "dft", "energy_above_hull_meV_per_atom": 232, "magnetic_order": "none"}, "notes_on_the_results": {"notes": ["By Löwdin's projections, Cl's p orbital along the axis of Vzz holds 1.28 electrons, and the two across it 1.95 each on average. These counts move charge from anions to cations, so they compare only between sites with like neighbours, and to about 0.03 electron. In our tests such counts followed large changes of a gradient, but not always those of about 10%.", "Where the asymmetry is near 1, Vzz's sign and axis say little.", "The remaining notes are on the crystal's structure and ground state.", "Its volume ends 8% smaller than in the measured structure from which it began. The calculation leaves out thermal and zero-point expansion."]}, "run_times": {"this_property": ["r²SCAN+rVV10 single point with electric field gradients (44 atoms, 112 k-points): 30 s on 16 vCPUs (Intel Xeon).", "r²SCAN+rVV10 single point (44 atoms, 112 k-points): 45 s on 16 vCPUs (Intel Xeon).", "Together these used 20 vCPU-minutes."]}}